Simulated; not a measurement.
{"formula": "Ca2CuO2I2", "space_group": "I4/mmm", "property": "relaxed structure and formation energy", "method": {"name": "r²SCAN+rVV10", "program": "dft", "known_error": "On layered crystals in our tests, it missed measured formation enthalpies by 0.08 eV per atom and volumes by 1.9% on average. Its competing phases and elements may have used any of our builds. Put on one zero, their energies agreed within 0.13 meV per atom in nine of ten, but about one magnetic run in fifty ended in another state."}, "notes": ["A learned potential took the relaxation's first steps, and DFT finished it. No distortion of lower symmetry was looked for, except any that an order of spins or orbitals brings, so the crystal may be unstable against one.", "The values with spin–orbit coupling rest on a further run, with no atom moved and the spins started along c. All the others leave it out.", "The hull is built from a list of measured and predicted phases of these elements, in the same method. Most of those were relaxed by a learned potential and then loosely by DFT, which in a few left the potential's cell as it was.", "In our tests the cohesive energies of 22 transition metals missed by 0.4 eV per atom on average, and a compound carries its elements' errors in proportion.", "The formation energy is relative to fcc Ca, fcc Cu, O₂ molecules and solid I₂.", "Our list of phases has no other structure of this formula, so none was compared.", "Its gap is called direct or indirect in the zone of the magnetic cell, which is twice as large as the crystal's primitive cell and folds its bands.", "Without a U, the gap in r²SCAN+rVV10 of a compound with moments on an open d shell can be several times too narrow.", "r²SCAN+rVV10 can choose the wrong magnetic order, or give one to a crystal that really has none."], "values": {"formation_energy_eV_per_atom": -1.984, "energy_above_hull_meV_per_atom": 0, "cohesive_energy_eV_per_atom": 4.44, "band_gap_eV": 0.7, "gap_is_direct": false, "least_direct_gap_eV": 1.02, "density_g_per_cm3": 4.83, "volume_Å3_per_atom": 21.08, "magnetic_order": "antiferromagnetic", "kind_of_order_is_decided_in_this_method": true, "net_moment_μB_per_formula_unit": 0.0, "formation_energy_with_spin_orbit_eV_per_atom": -1.977, "band_gap_with_spin_orbit_eV": 0.7, "dimensions_of_bonding": 2, "is_polar": false, "nearest_neighbours_Å": {"Cu–O": 1.95, "Ca–O": 2.48, "Cu–I": 3.21}, "neighbours": {"Ca": "4 O at 2.48 Å, 1 Ca at 3.04 Å, 4 Cu at 3.16 Å and 4 I at 3.24 Å [CaO₄I₄ square antiprism]", "Cu": "4 O at 1.95 Å, 8 Ca at 3.16 Å and 2 I at 3.21 Å [CuO₄I₂ octahedron, uneven bonds]", "O": "2 Cu at 1.95 Å (180° apart) and 4 Ca at 2.48 Å", "I": "1 Cu at 3.21 Å and 4 Ca at 3.24 Å"}, "shortest_distances_of_other_pairs_Å": {"Cu–Cu": 3.91}, "lowest_mixture_of_other_formulas": [{"formula": "Ca3Cu2O4I2", "space_group": "I4/mmm", "share_of_atoms": 0.786, "formation_energy_eV_per_atom": -2.013, "structure_is_from": "our own calculations"}, {"formula": "CaI2", "space_group": "P-3m1", "share_of_atoms": 0.214, "formation_energy_eV_per_atom": -1.849, "structure_is_from": "the Materials Project"}], "energy_above_that_mixture_meV_per_atom": -7}, "structure": {"cell": {"a": 3.909, "c": 19.309}, "sites": [["Ca", "4e", 0, 0, 0.4212], ["Cu", "2a", 0, 0, 0], ["O", "4c", 0, 0.5, 0], ["I", "4e", 0, 0, 0.1662]], "relaxed_in": "r²SCAN+rVV10", "before_relaxation": {"source": "a calculated one from the Alexandria database", "space_group": "I4/mmm", "cell": {"a": 3.952, "c": 20.54}, "sites": [["Ca", "4e", 0, 0, 0.4246], ["Cu", "2a", 0, 0, 0], ["O", "4c", 0, 0.5, 0], ["I", "4e", 0, 0, 0.1587]]}}, "notes_on_the_results": {"notes": ["Through its 4 O and 4 I, Ca shares faces with 5 Ca and 4 Cu, and corners with 8 Ca. Through its 4 O and 2 I, Cu shares faces with 8 Ca, and corners with 4 Cu (Cu–O–Cu 180°).", "The strongest bonds, judged by their lengths, form layers, and the shortest contact between those is I–I at 4.26 Å."]}, "run_times": {"relaxation_and_ground_state": ["The learned potential PET-MAD, first guess at the structure, which DFT may not use (7 atoms): 10 s on 4 vCPUs (AMD EPYC).", "r²SCAN+rVV10 single point, 7 runs: from 9 s (7 atoms, 243 k-points, light settings) to 32 s (14 atoms, 100 k-points, spin-polarised, light settings) on 4 vCPUs (Intel Xeon), summing to 1.8 min.", "r²SCAN+rVV10 single point, 2 runs (14 atoms, 100 k-points, spin-polarised, light settings): 8 to 29 s each on 16 vCPUs (Intel Xeon).", "r²SCAN+rVV10 relaxation, 7 runs: from 10 s (7 atoms, 675 k-points, 3 steps) to 30 s (14 atoms, 128 k-points, spin-polarised, 4 steps) on 16 vCPUs, summing to 2.5 min.", "r²SCAN+rVV10 single point with band energies, 3 runs (14 atoms, spin-polarised): from 17 s (48 k-points, bands at 12 k-points) to 77 s (128 k-points, bands at 99 k-points) on 16 vCPUs (Intel Xeon), summing to 2.5 min.", "r²SCAN+rVV10+SOC single point with band energies (14 atoms, 48 k-points, bands at 12 k-points): 61 s on 16 vCPUs (Intel Xeon).", "Together these used 1.9 vCPU-hours."]}}